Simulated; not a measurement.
{"material": "A free film of monoclinic (P2₁/c) Hf0.5Zr0.5O2 with (-101) faces, 8 layers of cations thick, at its crystal's own lattice, with 3 × (H2O taken up) on each face of the cell", "series": ["A free film of monoclinic (P2₁/c) Hf0.5Zr0.5O2 with (-101) faces, 8 layers of cations thick, at its crystal's own lattice, with both faces ended alike. What changes is the ending.", "A free film of a compound in the phase monoclinic (P2₁/c) with (-101) faces, 8 layers of cations thick, at its crystal's own lattice, with 3 × (H2O taken up) on each face of the cell. What changes is the compound.", "A free film of Hf0.5Zr0.5O2 with faces that come from the fluorite cube's {110}, 8 layers of cations thick, at its crystal's own lattice, with 3 × (H2O taken up) on each face of the cell. What changes is the phase and its face.", "A free film of monoclinic (P2₁/c) Hf0.5Zr0.5O2 with (-101) faces, 8 layers of cations thick, at its crystal's own lattice, with n × (H2O taken up) on each face of the cell. What changes is the number n."], "method": "Plane-wave PAW DFT in VASP 6.6.1, with static nuclei and a 600 eV cutoff, on a neutral periodic film of Zr8Hf8O38H12 with 14 Å of vacuum and a dipole correction. It was cut from the crystal's r²SCAN+rVV10 structure (indexed on a cell of 5.107, 5.209 and 5.268 Å at 90.0°, 99.2° and 90.0°), with a face of 5.209 × 6.726 Å at 90.0°. Hf and Zr fill alternate planes, which cross the film. Energies are on a 2×1 k-mesh that is shifted off Γ. Levels are on a 2×2 one with Γ, which can miss a band's edge, and so are HSE06's energies, as differences from r²SCAN+rVV10's. One-shot HSE06 is HSE06's energy and levels on r²SCAN+rVV10's orbitals, without self-consistency. There is no vibrational energy, substrate or electrode. The learned potential PET-MAD, with an electrostatic term of ours, relaxed 1022 arrangements of a face on 2 cuts of the crystal, with the inside held, and then 64 whole films. It also relaxed 3 starts made from the forms that like films take at another thickness or strain, in a smaller cell or in a like compound, or from its own with Hf and Zr exchanged. With steps from PET-MAD, r²SCAN+rVV10 relaxed 8 structures, and this is the lowest that keeps the phase. The others ended +0.06, +0.08, +0.13, +0.16, +0.19, +0.22 and +0.24 eV from it. No larger cell was searched, and no other phase unless this film or a like one fell into it. Every atom was free, with no symmetry. The other functionals' values are single points on that structure and on its crystal's. By our own marks, a film keeps its phase if at most a twentieth of its middle layers' bonds break, as few are new, and as vectors they lie within 0.42 Å of the crystal's on average. A bond that moves by over 1.2 Å counts as broken.", "known_errors": ["r²SCAN+rVV10's adsorption energies of water, with no vibrations, against 10 heats measured on oxides' powders: 39% off on average (our mark is 25%), and 10 are too large in size; the changes between them are 59% off (mark 50%), and 26 of 33 go the right way. This missed our marks.", "r²SCAN+rVV10's adsorption energies of water and ammonia, with no vibrations, against 6 from thermal desorption off single faces of TiO2 and MgO: 24% off on average (our mark is 25%), and 5 are too large in size; the changes between them are 40% off (mark 50%), and 6 of 6 go the right way. This met our marks.", "r²SCAN+rVV10's surface energies with water, against 7 measured on powders: 62% off on average (our mark is 25%), and 0 are too large in size; the changes between them are 92% off (mark 50%), and 13 of 17 go the right way. This missed our marks.", "The crystals' ionisation energies in HSE06, one-shot or self-consistent, against 9 from photoemission on oxides and GaN: 7% off on average (our mark is 10%), and 3 are too large in size; the changes between them are 71% off (mark 50%), and 24 of 27 go the right way. This missed our marks.", "A search with twice the effort, from another seed, found a lower form, by over 0.02 J/m², in 3 of 34 films with an ending or moved ions that keep their phase. The largest gain was 0.09 J/m², or 8% of their mean surface energy.", "The records give the forms so found, but a film with no such start may have missed as much.", "With hydrogen on the faces, the levels depend on which of several nearly tied arrangements is lowest. In 33 of our first 94 watered films with several forms, those within 0.1 eV of each other differed by over 0.5 eV in the vacuum's step, and by up to 1.9 eV, or 30% of an ionisation energy.", "In PBEsol, Quantum ESPRESSO's energies for each area differ from VASP's by 1.1% on average, in 82 of our bare films.", "On average over the 306 of our bare Hf0.5Zr0.5O2 films that had both, one-shot HSE06 differs from self-consistent HSE06 by 0.2% in the energy for each area, +0.05 eV (+0.6%) in the ionisation energy and +0.13 eV (+2.4%) in the gap."], "thickness_at_the_crystal's_density_nm": 1.58, "r²SCAN+rVV10_phase": "Of the 78 bonds that its middle has as cut, it has broken 0, and it has made 0 new. As vectors they lie 0.09 Å from the crystal's. The coordination there is 6.7. So it keeps its phase.", "energies": {"about": "The film's energy over that of its crystal and the gases, for the area of its two faces, so it's their mean. The cell takes up 6 H2O, as free molecules at 0 K.", "surface_energy_J_per_m2": {"r²SCAN+rVV10": -0.282, "r²SCAN": -0.33, "PBEsol": -0.373, "LDA": -0.683, "one-shot HSE06": -0.217}, "the_compound's_usual_phase": "monoclinic (P2₁/c)", "the_film's_energy_over_that_phase's_crystal_and_the_gases_meV_per_cation": {"r²SCAN+rVV10": -77.2, "r²SCAN": -90.2, "PBEsol": -102.0, "LDA": -186.6, "one-shot HSE06": -59.4}, "coverage": "8.56 × (H2O taken up) per nm²", "energy_of_the_change_from_the_bare_film_eV": {"for": "each (H2O taken up)", "r²SCAN+rVV10": -1.464, "r²SCAN": -1.354, "PBEsol": -1.295, "LDA": -1.648, "one-shot HSE06": -1.189, "methods_agree_on_the_sign": "yes"}}, "r²SCAN+rVV10_stress": {"about": "The film's stress beyond its crystal's, as the mean of its two faces. It's positive where a face would shrink, and x is along the cell's first axis.", "surface_stress_N_per_m": {"xx": 1.65, "yy": -0.77, "xy": 0.01}}, "levels_eV": {"the_top's_vacuum_over_the_bottom's": {"r²SCAN+rVV10": -0.01, "r²SCAN": -0.01, "PBEsol": -0.01, "LDA": -0.01}, "about_the_edges": "Against the vacuum beside each face. The film's own edges are its last filled and first empty levels, wherever in the film they lie. The crystal's edges are those of the bulk, placed by the mean potential at the middle layers' cations, so they leave out surface states and confinement.", "the_film's_own_edges": {"r²SCAN+rVV10": {"top": {"ionisation_energy": 6.4, "electron_affinity": 1.99}, "bottom": {"ionisation_energy": 6.41, "electron_affinity": 2.0}, "gap": 4.4}, "one-shot HSE06": {"top": {"ionisation_energy": 7.13, "electron_affinity": 1.54}, "bottom": {"ionisation_energy": 7.14, "electron_affinity": 1.55}, "gap": 5.59}}, "the_crystal's_edges": {"r²SCAN+rVV10": {"top": {"ionisation_energy": 6.36, "electron_affinity": 2.09}, "bottom": {"ionisation_energy": 6.36, "electron_affinity": 2.1}, "gap": 4.27}, "one-shot HSE06": {"top": {"ionisation_energy": 7.09, "electron_affinity": 1.64}, "bottom": {"ionisation_energy": 7.1, "electron_affinity": 1.65}, "gap": 5.45}}, "change_in_the_crystal's_ionisation_energy_from_the_bare_film_as_the_faces'_mean": {"r²SCAN+rVV10": -0.34, "one-shot HSE06": -0.35, "methods_agree_on_the_sign": "yes"}}, "r²SCAN+rVV10_structure": {"about": "Coordinations are Hoppe's effective ones, with their weighted bond lengths. An anion's charge is Bader's, with its hydrogens'. A face's anions are those down to 1.2 Å under its outer layer of cations.", "space_group_within_0.05_A": "P2_1", "its_cut_leaves_two_like_faces": true, "the_crystal": {"coordination": 6.7, "bond_A": 2.134, "bader_charge_e": 2.66, "anions": ["4 O on 3 cations at 2.09 Å, -1.31 e", "4 O on 4 cations at 2.20 Å, -1.36 e"]}, "layers_of_cations_from_the_top": {"coordination": [6.6, 6.5, 6.7, 6.7, 6.7, 6.7, 6.5, 6.6], "bond_A": [2.132, 2.127, 2.131, 2.132, 2.132, 2.131, 2.127, 2.132], "bader_charge_e": [2.68, 2.66, 2.66, 2.66, 2.66, 2.66, 2.66, 2.68]}, "spacings_between_them_A": [2.041, 1.998, 1.978, 1.995, 1.978, 1.998, 2.041], "their_changes_from_the_crystal's_percent": [3.5, 1.0, 0.4, 0.9, 0.4, 1.0, 3.6], "each_face's_anions_and_any_foreign_ones_inside": {"top": ["3 O on 3 cations at 2.08 Å, -1.30 e", "2 OH on 1 cation at 2.10 Å, -0.68 e", "1 OH on 2 cations at 2.14 Å, -0.68 e", "1 OH on 3 cations at 2.30 Å, -0.71 e", "1 OH2 on 1 cation at 2.28 Å, -0.02 e"], "bottom": ["3 O on 3 cations at 2.08 Å, -1.30 e", "2 OH on 1 cation at 2.10 Å, -0.68 e", "1 OH on 2 cations at 2.14 Å, -0.68 e", "1 OH on 3 cations at 2.30 Å, -0.71 e", "1 OH2 on 1 cation at 2.28 Å, -0.02 e"]}, "cell_A": [[5.209, 0.0, 0.0], [0.0, 6.726, 0.0], [0.0, 0.0, 33.5]], "fractional_positions": {"H": "0.7427 0.0784 0.7904; 0.3898 0.0724 0.7681; 0.3557 0.5505 0.7664; 0.2441 0.8689 0.7650; 0.6346 0.7489 0.7389; 0.3984 0.2987 0.7282; 0.8982 0.2204 0.2718; 0.1344 0.7702 0.2612; 0.7439 0.6503 0.2349; 0.8555 0.9687 0.2337; 0.8894 0.4467 0.2319; 0.2424 0.4406 0.2096", "O": "0.2119 0.0149 0.7683; 0.6887 0.1497 0.7669; 0.3162 0.6515 0.7470; 0.8128 0.7874 0.7334; 0.2662 0.3073 0.7078; 0.7910 0.3802 0.7053; 0.1720 0.8913 0.6850; 0.6717 0.0588 0.6738; 0.7459 0.6457 0.6513; 0.2595 0.5658 0.6466; 0.3211 0.1554 0.6237; 0.8246 0.3199 0.6133; 0.7589 0.9071 0.5921; 0.2459 0.8323 0.5859; 0.1723 0.4141 0.5631; 0.6707 0.5840 0.5557; 0.7463 0.1640 0.5330; 0.2604 0.0909 0.5266; 0.3293 0.6780 0.5037; 0.8294 0.8403 0.4963; 0.7604 0.4273 0.4734; 0.2464 0.3542 0.4670; 0.1707 0.9342 0.4443; 0.6726 0.1042 0.4368; 0.7458 0.6861 0.4141; 0.2589 0.6112 0.4079; 0.3244 0.1986 0.3867; 0.8210 0.3631 0.3763; 0.7595 0.9529 0.3534; 0.2460 0.8728 0.3487; 0.1719 0.4598 0.3262; 0.6722 0.6275 0.3149; 0.2910 0.1386 0.2947; 0.7660 0.2117 0.2922; 0.3126 0.7314 0.2666; 0.8160 0.8676 0.2530; 0.1887 0.3691 0.2331; 0.7116 0.5043 0.2316", "Zr": "0.9325 0.0919 0.7183; 0.4528 0.8665 0.6415; 0.9570 0.6116 0.5968; 0.4593 0.3875 0.5219; 0.9593 0.1305 0.4781; 0.4570 0.9068 0.4032; 0.9528 0.6519 0.3585; 0.4323 0.4270 0.2816", "Hf": "0.0532 0.6029 0.7005; 0.5551 0.3488 0.6554; 0.0452 0.1257 0.5808; 0.5454 0.8709 0.5377; 0.0455 0.6473 0.4623; 0.5452 0.3927 0.4191; 0.0552 0.1698 0.3446; 0.5531 0.9160 0.2995"}}, "notes_on_the_results": {"doubts": ["The bare film that its change counts from lies on another cut of the crystal, so that change includes rearranging the film from one cut to the other."]}, "run_times": ["a crystal's r²SCAN+rVV10 relaxation in VASP, with steps from PET-MAD (12 atoms): 255 s on 16 vCPUs (AMD EPYC).", "a search of the faces with the learned potential PET-MAD, 6 runs (48 to 66 atoms): 167 to 688 s each on 16 vCPUs (AMD EPYC, Intel Xeon).", "a film's r²SCAN+rVV10 relaxation in VASP, with steps from PET-MAD, 14 runs (48 to 66 atoms): 436 to 1,293 s each on 16 vCPUs (AMD EPYC, Intel Xeon).", "relaxations with the learned potential PET-MAD, 3 runs (48 to 66 atoms): 44 to 57 s each on 8 vCPUs (AMD EPYC).", "a film's single points in VASP, in r²SCAN+rVV10, r²SCAN, PBEsol and the LDA, with Bader's charges by critic2, 2 runs (48 to 66 atoms): 437 to 872 s each on 16 vCPUs (AMD EPYC, Intel Xeon).", "a film's one-shot HSE06 single point in VASP, after one in r²SCAN+rVV10, 2 runs (48 to 66 atoms): 672 to 805 s each on 16 vCPUs (AMD EPYC, Intel Xeon).", "a crystal's single points in VASP, in r²SCAN+rVV10, r²SCAN, PBEsol and the LDA, with Bader's charges by critic2 (12 atoms): 119 s on 8 vCPUs (Intel Xeon).", "a crystal's one-shot HSE06 single point in VASP, after one in r²SCAN+rVV10, 2 runs (12 atoms): 100 to 210 s each on 8 vCPUs (AMD EPYC, Intel Xeon).", "a crystal's single points in VASP, in r²SCAN+rVV10, r²SCAN, PBEsol and the LDA, with Bader's charges by critic2 (12 atoms): 322 s on 16 vCPUs (AMD EPYC).", "a film's HSE06 single point in VASP, after one in r²SCAN+rVV10 (48 atoms): 4,838 s on 32 vCPUs (Intel Xeon).", "a crystal's HSE06 single point in VASP, after one in r²SCAN+rVV10 (12 atoms): 904 s on 16 vCPUs (AMD EPYC).", "a molecule's r²SCAN+rVV10 relaxation in VASP, and its single points in the other functionals (3 atoms): 457 s on 16 vCPUs (AMD EPYC)."]}